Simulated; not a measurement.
{"material": "amorphous Ga₀.₉Y₀.₁O₀.₉₁N₀.₃₉ on monolayer WSe₂", "family": "amorphous insulators on monolayer channels", "design": {"channel": "WSe2", "host": "Ga", "guest": "Y", "share": 0.1, "nitrogen": 0.3}, "what": "one cell of amorphous Ga₀.₉Y₀.₁O₀.₉₁N₀.₃₉", "formula": "Ga48Y5N21O48", "method": "Quenched from the melt with the learned potential PET-MAD, which also gave the vibrations, and relaxed with its cell in r²SCAN (our DFT code). The gap with vibrations is from one snapshot, so its difference from the gap at rest is noisy. A gap is at Γ. It passes over one filled level for every 20 anions, and up to as many empty ones that are spread over fewer than ten atoms. The optical permittivity is from r²SCAN in VASP.", "check_against_measurements": {"summary": "This method failed its check, against 20 barriers for holes by photoemission on MoS₂ and WS₂ of one or more layers. A change of insulator was 1.31 eV off (root mean square), where 0.5 was allowed and predicting no change gives 1.28. The values were 1.0 eV off, and the worst, one each of TiO₂ and ZnO, 2.5 eV. Three changes of channel on silica were 0.95 eV off, against 0.57. Six conduction edges by internal photoemission were from 0.4 eV too low to 1.4 eV too high. These figures are from before hydrogen was tethered to the anions in the melt. The channel's gap, which the barrier for electrons subtracts, is unchecked, as are the density, the permittivity and the bonds.", "properties": {}}, "caveats": ["By our own rule, a cell is partly crystallised if its cations' strongest Bragg peak is over half a perfect crystal's. Glassy ones have 0.15 to 0.4 of it, and some lie between.", "The hybrid's gaps of these glasses can miss those of real films by about 2 eV either way. Silica's is 9.9 eV against a measured 8.9 (Afanas'ev and Stesmans, 2000)."], "quench_ps": 15.0, "partly_crystallised": false, "density_g_cm3": 5.315, "optical_permittivity_zz": 4.262, "gap_ev": {"r2scan": 2.391, "hse06": 3.341, "dielectric_dependent_pbe0": 3.932, "dielectric_dependent_pbe0_with_vibrations": 3.56}, "cations": {"Ga": {"anions_around": 4.208, "median_bond_angstrom": 1.916}, "Y": {"anions_around": 6.4, "median_bond_angstrom": 2.301}}, "largest_force_left_ev_angstrom": 0.019, "structure_from_learned_potential": {"lattice_angstrom": [[11.514, 0.0, 0.0], [0.0, 11.514, 0.0], [0.0, 0.0, 11.514]], "sites_fractional": [["Y", 0.929, 0.2289, 0.8158], ["O", 0.9541, 0.7543, 0.4002], ["N", 0.2616, 0.1094, 0.2316], ["O", 0.2493, 0.5157, 0.4053], ["N", 0.7576, 0.9273, 0.3554], ["O", 0.5794, 0.7337, 0.1888], ["O", 0.3152, 0.7037, 0.2937], ["Ga", 0.4343, 0.8142, 0.7398], ["N", 0.5678, 0.7434, 0.6862], ["Y", 0.8828, 0.996, 0.1828], ["O", 0.8417, 0.7849, 0.1899], ["N", 0.9633, 0.8764, 0.0192], ["N", 0.5202, 0.5726, 0.4265], ["N", 0.4112, 0.326, 0.3416], ["Ga", 0.8356, 0.924, 0.9196], ["O", 0.9608, 0.572, 0.1309], ["Ga", 0.9812, 0.7354, 0.1087], ["Ga", 0.61, 0.1554, 0.1529], ["Ga", 0.9315, 0.7142, 0.7939], ["Ga", 0.6685, 0.4998, 0.4118], ["O", 0.7694, 0.27, 0.7287], ["Ga", 0.3974, 0.4634, 0.4512], ["Ga", 0.5584, 0.6975, 0.5257], ["Ga", 0.7844, 0.2597, 0.3213], ["Ga", 0.5208, 0.382, 0.2245], ["Ga", 0.5618, 0.595, 0.7699], ["Ga", 0.2393, 0.0968, 0.7904], ["O", 0.4607, 0.5207, 0.1701], ["N", 0.7138, 0.9419, 0.0286], ["Ga", 0.7565, 0.581, 0.9233], ["Ga", 0.3166, 0.5827, 0.882], ["Ga", 0.1006, 0.2093, 0.5501], ["Y", 0.2654, 0.5578, 0.1746], ["O", 0.7717, 0.595, 0.3197], ["Ga", 0.0364, 0.2676, 0.2237], ["Ga", 0.7009, 0.7989, 0.1071], ["Ga", 0.1931, 0.0792, 0.0777], ["N", 0.2174, 0.914, 0.0372], ["O", 0.3564, 0.3602, 0.5789], ["O", 0.7331, 0.7122, 0.5337], ["Ga", 0.322, 0.0085, 0.5668], ["N", 0.8874, 0.3487, 0.2219], ["Ga", 0.4618, 0.7632, 0.292], ["N", 0.4943, 0.0845, 0.0562], ["Ga", 0.5144, 0.6361, 0.065], ["O", 0.8002, 0.4473, 0.9942], ["Ga", 0.3361, 0.8267, 0.9602], ["N", 0.6094, 0.3215, 0.0987], ["O", 0.8034, 0.8155, 0.7977], ["N", 0.5147, 0.2834, 0.8451], ["Ga", 0.5442, 0.0818, 0.6531], ["Ga", 0.4163, 0.0468, 0.2139], ["O", 0.667, 0.6793, 0.0025], ["Ga", 0.7247, 0.8451, 0.6504], ["Ga", 0.489, 0.3398, 0.6825], ["N", 0.2531, 0.1557, 0.9413], ["O", 0.3807, 0.0774, 0.7066], ["O", 0.3813, 0.3333, 0.0425], ["O", 0.4521, 0.0556, 0.4914], ["Ga", 0.6041, 0.9686, 0.4106], ["O", 0.0765, 0.7601, 0.8235], ["O", 0.5261, 0.8234, 0.4243], ["Ga", 0.5003, 0.205, 0.4255], ["Ga", 0.5769, 0.9869, 0.9488], ["O", 0.9125, 0.624, 0.9203], ["O", 0.7853, 0.214, 0.9532], ["O", 0.769, 0.1563, 0.191], ["O", 0.9753, 0.1516, 0.6315], ["Ga", 0.902, 0.5112, 0.2709], ["Ga", 0.7311, 0.2887, 0.5733], ["Y", 0.1438, 0.7031, 0.3906], ["O", 0.9805, 0.0464, 0.3465], ["O", 0.3312, 0.8598, 0.621], ["O", 0.649, 0.354, 0.3348], ["O", 0.7246, 0.5655, 0.7696], ["Ga", 0.0939, 0.8938, 0.9222], ["O", 0.0281, 0.5359, 0.3641], ["O", 0.1778, 0.2237, 0.7087], ["Ga", 0.2428, 0.8334, 0.1889], ["O", 0.0401, 0.1334, 0.1261], ["Ga", 0.9646, 0.7788, 0.555], ["O", 0.1257, 0.7131, 0.1804], ["O", 0.62, 0.0636, 0.8064], ["Ga", 0.7758, 0.3142, 0.0826], ["O", 0.5203, 0.4912, 0.6626], ["O", 0.6404, 0.9689, 0.583], ["O", 0.2105, 0.5406, 0.9978], ["Ga", 0.8, 0.7609, 0.3556], ["N", 0.1383, 0.9664, 0.7695], ["Ga", 0.1165, 0.4244, 0.4293], ["O", 0.2703, 0.4436, 0.8058], ["N", 0.7715, 0.4397, 0.5245], ["Ga", 0.229, 0.3747, 0.6733], ["N", 0.1172, 0.2655, 0.3784], ["Ga", 0.1935, 0.8076, 0.7115], ["O", 0.1726, 0.3583, 0.172], ["O", 0.017, 0.3614, 0.928], ["N", 0.4876, 0.5523, 0.9165], ["O", 0.0967, 0.3838, 0.5836], ["N", 0.5499, 0.1001, 0.3012], ["O", 0.3668, 0.7085, 0.0636], ["O", 0.4671, 0.8883, 0.8864], ["O", 0.1712, 0.8872, 0.3248], ["Ga", 0.8596, 0.016, 0.4568], ["Ga", 0.2648, 0.2681, 0.2854], ["Ga", 0.1456, 0.0403, 0.3478], ["Ga", 0.9598, 0.4888, 0.9964], ["O", 0.7969, 0.1787, 0.4587], ["Ga", 0.6669, 0.2163, 0.843], ["O", 0.3971, 0.8919, 0.2119], ["N", 0.5723, 0.2337, 0.5796], ["Ga", 0.4136, 0.1918, 0.961], ["O", 0.9087, 0.0412, 0.8357], ["O", 0.1871, 0.0692, 0.5053], ["Y", 0.2033, 0.3519, 0.9692], ["Ga", 0.989, 0.0027, 0.6971], ["Ga", 0.5139, 0.3965, 0.9713], ["O", 0.9265, 0.6479, 0.6497], ["N", 0.3082, 0.7347, 0.8168], ["Ga", 0.7912, 0.5662, 0.618], ["N", 0.8888, 0.9189, 0.5949], ["O", 0.1233, 0.7615, 0.5737]]}, "structure_after_r2scan": {"lattice_angstrom": [[11.68, 0.16, -0.039], [0.16, 11.427, 0.226], [-0.039, 0.226, 11.369]], "sites_fractional": [["Y", 0.9225, 0.2305, 0.8255], ["O", 0.953, 0.7568, 0.4022], ["N", 0.2618, 0.1107, 0.2303], ["O", 0.243, 0.5131, 0.3916], ["N", 0.763, 0.9272, 0.3519], ["O", 0.5757, 0.7382, 0.1867], ["O", 0.3131, 0.7033, 0.2997], ["Ga", 0.4294, 0.8367, 0.7395], ["N", 0.5631, 0.7571, 0.6889], ["Y", 0.8809, 0.9932, 0.1801], ["O", 0.8433, 0.7807, 0.1895], ["N", 0.9646, 0.8735, 0.018], ["N", 0.5159, 0.5884, 0.419], ["N", 0.4089, 0.3301, 0.3371], ["Ga", 0.8348, 0.9223, 0.9195], ["O", 0.9628, 0.5665, 0.1347], ["Ga", 0.9826, 0.7309, 0.1102], ["Ga", 0.6071, 0.1537, 0.1548], ["Ga", 0.9327, 0.7145, 0.7936], ["Ga", 0.6643, 0.5071, 0.4086], ["O", 0.7661, 0.2662, 0.7301], ["Ga", 0.3954, 0.4743, 0.4372], ["Ga", 0.5546, 0.7035, 0.5309], ["Ga", 0.7835, 0.2606, 0.3237], ["Ga", 0.5222, 0.3807, 0.223], ["Ga", 0.5616, 0.606, 0.7733], ["Ga", 0.2463, 0.0861, 0.788], ["O", 0.4623, 0.523, 0.1727], ["N", 0.7158, 0.9405, 0.0304], ["Ga", 0.7586, 0.5818, 0.9243], ["Ga", 0.3181, 0.5862, 0.8769], ["Ga", 0.1147, 0.2051, 0.5514], ["Y", 0.267, 0.56, 0.1734], ["O", 0.7701, 0.5975, 0.3186], ["Ga", 0.0366, 0.2649, 0.225], ["Ga", 0.702, 0.7932, 0.1085], ["Ga", 0.1944, 0.0805, 0.0742], ["N", 0.2162, 0.9154, 0.0358], ["O", 0.3674, 0.3844, 0.5758], ["O", 0.7278, 0.7146, 0.5355], ["Ga", 0.3151, 0.9958, 0.5613], ["N", 0.8871, 0.3461, 0.2252], ["Ga", 0.4626, 0.7516, 0.2997], ["N", 0.4942, 0.0846, 0.0585], ["Ga", 0.5131, 0.6406, 0.0651], ["O", 0.804, 0.4419, 0.9938], ["Ga", 0.3363, 0.8286, 0.9622], ["N", 0.6082, 0.3211, 0.0972], ["O", 0.8013, 0.8156, 0.7983], ["N", 0.5144, 0.2865, 0.8424], ["Ga", 0.5388, 0.0795, 0.651], ["Ga", 0.4151, 0.044, 0.216], ["O", 0.6681, 0.6734, 0.0076], ["Ga", 0.7155, 0.8439, 0.6538], ["Ga", 0.4973, 0.3532, 0.6781], ["N", 0.2552, 0.1591, 0.9327], ["O", 0.3905, 0.0176, 0.7217], ["O", 0.3815, 0.3341, 0.0409], ["O", 0.4337, 0.0755, 0.5055], ["Ga", 0.613, 0.9668, 0.4037], ["O", 0.0751, 0.7584, 0.8227], ["O", 0.5274, 0.8309, 0.4223], ["Ga", 0.4942, 0.2081, 0.4282], ["Ga", 0.5752, 0.9823, 0.9543], ["O", 0.9111, 0.6226, 0.9228], ["O", 0.7794, 0.2084, 0.9572], ["O", 0.7643, 0.1565, 0.1959], ["O", 0.9955, 0.1662, 0.6504], ["Ga", 0.8992, 0.5075, 0.2753], ["Ga", 0.7275, 0.2881, 0.5736], ["Y", 0.139, 0.7002, 0.3905], ["O", 0.976, 0.0552, 0.3414], ["O", 0.3255, 0.8419, 0.6018], ["O", 0.6499, 0.3611, 0.3336], ["O", 0.7225, 0.5688, 0.7714], ["Ga", 0.094, 0.8902, 0.922], ["O", 0.0177, 0.5349, 0.3746], ["O", 0.2326, 0.2083, 0.6746], ["Ga", 0.2448, 0.8311, 0.1904], ["O", 0.0432, 0.1365, 0.1217], ["Ga", 0.9647, 0.7813, 0.5576], ["O", 0.1268, 0.7083, 0.1805], ["O", 0.6161, 0.0601, 0.8069], ["Ga", 0.7721, 0.3096, 0.0847], ["O", 0.5323, 0.5053, 0.6604], ["O", 0.6401, 0.9741, 0.5758], ["O", 0.214, 0.5448, 0.993], ["Ga", 0.8023, 0.7596, 0.3568], ["N", 0.14, 0.9648, 0.7679], ["Ga", 0.1159, 0.4219, 0.4284], ["O", 0.2729, 0.4448, 0.8024], ["N", 0.7648, 0.4421, 0.5261], ["Ga", 0.2416, 0.373, 0.6692], ["N", 0.1223, 0.2634, 0.3797], ["Ga", 0.1924, 0.8054, 0.7081], ["O", 0.1691, 0.361, 0.1698], ["O", 0.0193, 0.3606, 0.928], ["N", 0.4857, 0.5576, 0.9166], ["O", 0.1069, 0.3813, 0.5866], ["N", 0.5457, 0.0994, 0.3066], ["O", 0.3629, 0.7081, 0.0702], ["O", 0.478, 0.8714, 0.9045], ["O", 0.1579, 0.8865, 0.3149], ["Ga", 0.8603, 0.0158, 0.4538], ["Ga", 0.2651, 0.2692, 0.2824], ["Ga", 0.1402, 0.04, 0.3431], ["Ga", 0.9586, 0.4833, 0.0017], ["O", 0.7961, 0.1778, 0.4643], ["Ga", 0.6635, 0.2106, 0.8426], ["O", 0.3938, 0.89, 0.2188], ["N", 0.5705, 0.2365, 0.5801], ["Ga", 0.4125, 0.1948, 0.958], ["O", 0.9084, 0.0405, 0.8361], ["O", 0.1762, 0.053, 0.5039], ["Y", 0.2036, 0.3571, 0.9699], ["Ga", 0.9906, 0.0078, 0.6973], ["Ga", 0.5123, 0.3977, 0.9686], ["O", 0.9215, 0.6466, 0.6513], ["N", 0.31, 0.7449, 0.8175], ["Ga", 0.7883, 0.5671, 0.619], ["N", 0.894, 0.9248, 0.5959], ["O", 0.1197, 0.7532, 0.5756]]}, "run_times": ["r²SCAN and HSE06 on the channel in our DFT code, 2 runs (3 to 12 atoms): 24 to 45 s each on 16 vCPUs (AMD EPYC, Intel Xeon).", "melt, quench and vibrations of the glass with PET-MAD, 6 runs (122 atoms): 3,070 to 3,179 s each on 4 vCPUs (AMD EPYC).", "r²SCAN relaxation of the glass in our DFT code, 6 runs (122 atoms): 393 to 597 s each on 16 vCPUs (AMD EPYC).", "levels of the glass in our DFT code, once with HSE06 and twice with dielectric-dependent PBE0, 6 runs (122 atoms): 424 to 635 s each on 16 vCPUs (AMD EPYC).", "melt and quench of the film with PET-MAD, 16 runs (159 atoms): 1,515 to 3,329 s each on 4 vCPUs (AMD EPYC, Intel Xeon).", "relaxation of the sheet on the film with PET-MAD and D3, 16 runs (195 atoms): 482 to 819 s each on 4 vCPUs (AMD EPYC, Intel Xeon).", "r²SCAN+rVV10 relaxation of the stack in our DFT code, 16 runs (195 atoms): 88 to 171 s each on 16 vCPUs (AMD EPYC, Intel Xeon)."]}